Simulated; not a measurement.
{"formula": "Fe6ZnGe6", "space_group": "P6/mmm", "property": "plasma frequency and Fermi velocity", "method": {"name": "r²SCAN", "program": "The DFT code and BoltzTraP2 26.3.1", "known_error": "In our tests on 28 metals, its plasma frequencies missed the measured ones by 13% in the median and were mostly too high, most of all in the magnets Fe and FeSn, at 1.7 and 2.6 times the measured."}, "notes": ["BoltzTraP2 interpolated the bands from 259 irreducible k-points. The sums over the Fermi surface are at 300 K, without spin–orbit coupling. The plasma frequency is Drude's, unscreened. All electrons are taken to have one mean free path λ, which isn't calculated. Correlations that make electrons heavier are left out.", "These are the figures of the magnetic order that is given, and can change much with that order.", "The remaining notes are on the crystal's structure and ground state.", "r²SCAN puts the magnetic metals Cr, Fe and Co too low in energy beside many of their compounds, so one that has been made can seem unstable, most of all where that element is among its competing phases.", "r²SCAN can give a metal moments that are too large, or that the real one lacks, and can choose the wrong order."], "values": {"plasma_frequency_eV": 2.33, "rms_fermi_velocity_1e5_m_per_s": 2.8, "resistivity_times_mean_free_path_1e-16_ohm_m2": 31.1, "lowest_plasma_frequency_eV": 1.73, "highest_plasma_frequency_eV": 2.58, "resistivity_times_mean_free_path_along_best_axis_1e-16_ohm_m2": 27.8, "resistivity_times_mean_free_path_along_worst_axis_1e-16_ohm_m2": 40.7}, "structure": {"cell": {"a": 5.078, "c": 8.081}, "sites": [["Fe", "6i", 0.5, 0, 0.2497], ["Zn", "1a", 0, 0, 0], ["Ge", "2c", "1/3", "2/3", 0], ["Ge", "2d", "1/3", "2/3", 0.5], ["Ge", "2e", 0, 0, 0.3266]], "relaxed_in": "r²SCAN", "starting_structure": "a guess, made by putting other elements into another crystal's structure, and relaxing or resizing it with learned potentials"}, "ground_state": {"method": "r²SCAN", "program": "dft", "energy_above_hull_meV_per_atom": 96, "magnetic_order": "antiferromagnetic"}, "notes_on_the_results": {"notes": ["The plasma frequency is 2.58 eV in the ab plane and 1.73 along c, with a root mean square of 2.33. On their own k-mesh, these sums have 0.37 states per eV and atom at the Fermi level.", "The resistivity times λ is 27.8 × 10⁻¹⁶ Ω m² in the ab plane and 40.7 along c, with a harmonic mean of 31.1."]}, "run_times": {"this_property": ["r²SCAN single point with band energies, 5 runs (13 atoms, 600 k-points, spin-polarised): from 20 s (bands at 48 k-points) to 84 s (bands at 320 k-points) on 16 vCPUs (Intel Xeon), summing to 4.3 min.", "BoltzTraP2, band interpolation and Boltzmann transport, 3 runs (13 atoms): from 3 s (10 bands, 105 irreducible k-points) to 4 s (12 bands, 259 irreducible k-points) on 4 vCPUs (AMD EPYC), summing to 11 s.", "Together these used 70 vCPU-minutes."]}}